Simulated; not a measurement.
{"formula": "TiP2Se6", "space_group": "R3", "property": "relaxed structure and formation energy", "method": {"name": "r²SCAN+rVV10", "program": "dft", "known_error": "On layered crystals in our tests, it missed measured formation enthalpies by 0.08 eV per atom and volumes by 1.9% on average. Its competing phases and elements may have used any of our builds. Put on one zero, their energies agreed within 0.13 meV per atom in nine of ten, but about one magnetic run in fifty ended in another state."}, "notes": ["A learned potential took the relaxation's first steps, and DFT finished it. No distortion of lower symmetry was looked for, except any that an order of spins or orbitals brings, so the crystal may be unstable against one.", "The hull is built from a list of measured and predicted phases of these elements, in the same method. Most of those were relaxed by a learned potential and then loosely by DFT, which in a few left the potential's cell as it was.", "In our tests the cohesive energies of 22 transition metals missed by 0.4 eV per atom on average, and a compound carries its elements' errors in proportion.", "A label such as P1 counts that element's sites, in the structure's order.", "The gap in r²SCAN+rVV10 is typically 20 to 30% too narrow, by our tests."], "values": {"formation_energy_eV_per_atom": -0.513, "energy_above_hull_meV_per_atom": 0, "cohesive_energy_eV_per_atom": 3.65, "band_gap_eV": 1.32, "gap_is_direct": false, "least_direct_gap_eV": 1.4, "density_g_per_cm3": 4.19, "volume_Å3_per_atom": 25.72, "magnetic_order": "none", "dimensions_of_bonding": 2, "is_polar": true, "nearest_neighbours_Å": {"P–P": 2.19, "P–Se": 2.2, "Ti–Se": 2.56}, "neighbours": {"Ti": "6 Se at 2.56 Å [TiSe₆ octahedron, angles 81 to 102°]", "P1": "1 P at 2.19 Å and 3 Se at 2.20 Å", "P2": "1 P at 2.19 Å and 3 Se at 2.20 Å", "Se1": "1 P at 2.20 Å and 1 Ti at 2.56 Å (P–Se–Ti 106°)", "Se2": "1 P at 2.20 Å and 1 Ti at 2.56 Å (P–Se–Ti 107°)"}, "lowest_mixture_of_other_formulas": [{"formula": "P2Se3", "space_group": "P2_1/c", "share_of_atoms": 0.417, "formation_energy_eV_per_atom": -0.069, "structure_is_by_analogy": true}, {"formula": "TiSe2", "space_group": "P-3m1", "share_of_atoms": 0.333, "formation_energy_eV_per_atom": -1.304, "structure_is_from": "the Materials Project"}, {"formula": "P2Se7", "space_group": "P-1", "share_of_atoms": 0.25, "formation_energy_eV_per_atom": -0.041, "structure_is_by_analogy": true}], "energy_above_that_mixture_meV_per_atom": -40}, "structure": {"cell": {"a": 6.348, "c": 19.896}, "sites": [["Ti", "3a", 0, 0, 0], ["P", "3a", 0, 0, 0.2775], ["P", "3a", 0, 0, 0.3873], ["Se", "9b", 0.0178, 0.3722, 0.7506], ["Se", "9b", 0.0202, 0.6453, 0.5817]], "relaxed_in": "r²SCAN+rVV10", "before_relaxation": {"source": "a calculated one from the Alexandria database", "space_group": "R3", "cell": {"a": 6.494, "c": 22.206}, "sites": [["Ti", "3a", 0, 0, 0], ["P", "3a", 0, 0, 0.2835], ["P", "3a", 0, 0, 0.3829], ["Se", "9b", 0.0232, 0.3935, 0.7442], ["Se", "9b", 0.0236, 0.6293, 0.589]]}}, "notes_on_the_results": {"notes": ["Through its 6 Se, Ti shares corners with 6 P. Through its 3 Se, each P shares corners with 3 Ti.", "The strongest bonds, judged by their lengths, form layers, and the shortest contact between those is Se–Se at 3.81 Å.", "The formation energy is relative to ω-Ti (lower in r²SCAN+rVV10 than its usual form), black P (measured enthalpies usually start from red P or else from white P, which lies higher) and trigonal Se.", "Another structure of this formula, one built by analogy with a form of TiP₂S₆, in space group Fdd2, lies 16 meV per atom above the crystal.", "No moments survive from a start with parallel spins.", "The band gap is indirect, from a point near k = (0.6, −0.3, 1) to a point near k = (0.45, 0.01, 0.15). The least direct gap lies at a point near k = (0.55, −0.28, 0.39). Here k is in the reciprocal axes of the conventional cell."]}, "run_times": {"relaxation_and_ground_state": ["The learned potential PET-MAD, first guess at the structure, which DFT may not use (9 atoms): 14 s on 4 vCPUs (AMD EPYC).", "r²SCAN+rVV10 single point (9 atoms, 50 k-points, spin-polarised): 15 s on 4 vCPUs (AMD EPYC).", "r²SCAN+rVV10 relaxation (9 atoms, 50 k-points, 7 steps): 22 s on 4 vCPUs (AMD EPYC).", "r²SCAN+rVV10 relaxation (9 atoms, 196 k-points, 2 steps): 10 s on 16 vCPUs (AMD EPYC).", "r²SCAN+rVV10 single point with band energies (9 atoms, 50 k-points, bands at 65 k-points): 12 s on 16 vCPUs (AMD EPYC).", "r²SCAN+rVV10 single point with band energies, 2 runs (9 atoms, 50 k-points): 14 s (bands at 30 k-points) and 17 s (bands at 31 k-points) on 4 vCPUs (AMD EPYC).", "Together these used 11 vCPU-minutes."]}}